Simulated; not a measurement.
{"subject": "Segregation of H as an interstitial to the coincidence interface of Al3Sc(111) with N-terminated wurtzite AlN(000-1)", "series": ["Guests as interstitials at the coincidence interface of Al3Sc(111) with N-terminated wurtzite AlN(000-1), in which the guest changes", "H as an interstitial at the interfaces of Al3Sc (L12), in which the other material or the faces that meet changes"], "method": "Plane-wave PAW r²SCAN, at a cutoff of 510 eV, with no spin–orbit coupling, zero-point energy or entropy. The periodic cell has 212 sites and one guest for every 1.16 nm² of the interface, 11.6 Å from its images. Its size is fixed, and its second interface, whose atoms are held, is 16.5 Å away across the Al3Sc. The learned potential PET-MAD proposed forms at the interface from 66 starts. r²SCAN relaxed 12 of those forms, mostly the likeliest to be lowest. The perfect crystal, in a cell of 108 sites, was searched likewise. The potential also started the guest on the host's sites, with that atom pushed into a hole or onto the face, and in further holes. Forms that DFT found lower from those are included. Throughout, the perfect crystal included, the guest is an added atom. It may prefer another sort of site, which isn't compared here. A guest beside a vacancy wasn't tried, and a large one may lie lower there. Nor was it tried on the sites of the AlN or inside that, where it may lie lower. Relaxations ran to 0.015 eV/Å, looser than the program's default, on 4 k-points with a Gaussian smearing of 0.25 eV. Each energy is a single point on 20 k-points, at a smearing of 0.15 eV, with a search for lower electronic states, extrapolated to no smearing. In those the program solves a few k-points and interpolates to the rest, which isn't its default, and the search's trials take a coarser mesh. The other cells' meshes are about as dense. The other methods are such single points on r²SCAN's lowest structures, scaled to their own volume of Al3Sc: PBEsol (480 eV, lengths × 0.9961) and RPBE (480 eV, lengths × 1.0128). Neighbours are an element's atoms up to 1.25 times as far as its nearest. A segregation energy is a form's energy less that of the guest's lowest form in the perfect crystal, so a negative one means that the interface binds it. Whether the guest would dissolve or precipitate isn't tested.", "known_errors": "In our tests on 6 cases at interfaces, twice the area moved the lowest segregation energy by 0.04 eV on average (8% of the mean size, and at most 0.11 eV), and the change in the work of separation by 0.07 eV on average (8% of the mean size, and at most 0.18 eV). Harder searches on other potentials found a form over 0.05 eV lower, in the bulk or at the interface, in none of 20 random cases, and on the faces in 4 of 20. None of those tests had a compound wire or SiO2. An added guest in a conducting compound has many forms. ", "lab_check": "Too few measurements could be compared to pass or fail our segregation energies at interfaces. Against the only one, a loosely measured enthalpy at Al's interface with Al₂O₃, r²SCAN bound the guest too weakly, by 57% of the measured size.", "clean_interface": {"method": "r²SCAN", "surface_cells_of_wire_and_partner": [4, 13], "angle_between_their_shortest_lattice_vectors_deg": 13.9, "wire_strain_percent": 0, "partner_principal_strains_percent": [3.2, 3.2], "wire_thickness_A": 16.5, "partner_thickness_A": 10.2, "wire_atoms_in_a_full_layer": 16, "wire_atoms_added_at_the_interface": 12, "wires_outer_layers": [{"atoms": 13, "spacing_from_the_partners_first_layer_A": 1.99}], "pairs_across_the_interface": {"Al-Al": {"shortest_A": 2.93}, "Al-N": {"shortest_A": 1.93, "within_2.3_A": {"pairs_per_nm2": 7.8, "mean_A": 1.95}}, "Sc-Al": {"shortest_A": 3.04, "within_3.49_A": {"pairs_per_nm2": 10.4, "mean_A": 3.22}}, "Sc-N": {"shortest_A": 2.09, "within_2.89_A": {"pairs_per_nm2": 3.5, "mean_A": 2.11}}}, "work_of_separation_J_m2": 3.52, "parted_face": "The faces keep the interface's own arrangement or number of atoms, so they aren't both perfect.", "work_of_adhesion_against_a_perfect_face_J_m2": 3.15, "work_of_parting_one_layer_within_the_wire_J_m2": 1.97, "found_by": "learned potentials' searches over translations and the number of the wire's formula units, with the lowest forms relaxed in r²SCAN. The orientation and termination were chosen, and the interface was kept sharp.", "antisites": "Unlike atoms of the wire have changed places beside the clean interface, so some may lie on the other element's sites. Sites here are named by their atoms in the clean cell. So a guest or vacancy in such an atom's place is really on the other sublattice, and its binding includes that antisite's removal, while the other element in its place restores the crystal's order."}, "in_the_perfect_crystal": [{"form": "interstitial", "r²SCAN": {"nearest_site_of_the_clean_cell_A": 1.67, "guest_to_neighbours_A": {"Al": [1.81, 1.82], "Sc": [2.07, 2.07]}, "guest_Voronoi_volume_A3": 9.4, "largest_move_of_the_host_A": 0.14, "guest_Bader_charge_e": -1.11}}, {"form": "interstitial", "r²SCAN": {"nearest_site_of_the_clean_cell_A": 1.71, "guest_to_neighbours_A": {"Al": [1.84, 1.84, 1.85], "Sc": [1.92]}, "guest_Voronoi_volume_A3": 10.1, "largest_move_of_the_host_A": 0.13, "guest_Bader_charge_e": -1.16, "above_the_lowest_eV": 0.0}}], "at_the_interface": [{"form": "interstitial, 0.9 Å from the plane", "such_places_per_nm2": 0.86, "r²SCAN": {"nearest_site_of_the_clean_cell_A": 1.68, "guest_to_neighbours_A": {"Al": [1.92, 1.92, 1.93, 2.39], "N": [2.64, 2.64, 2.64]}, "guest_Voronoi_volume_A3": 11.1, "largest_move_of_the_host_A": 0.27, "guest_Bader_charge_e": -0.94, "segregation_energy_eV": -1.03}}, {"form": "interstitial, 0.8 Å from the plane", "such_places_per_nm2": 0.86, "r²SCAN": {"nearest_site_of_the_clean_cell_A": 1.87, "guest_to_neighbours_A": {"Sc": [1.93, 1.95], "Al": [1.95, 2.14], "N": [2.49, 2.51, 2.61]}, "guest_Voronoi_volume_A3": 11.0, "largest_move_of_the_host_A": 0.13, "guest_Bader_charge_e": -0.83, "segregation_energy_eV": -1.02}}, {"form": "interstitial, 1.3 Å from the plane", "such_places_per_nm2": 0.86, "r²SCAN": {"nearest_site_of_the_clean_cell_A": 1.74, "guest_to_neighbours_A": {"Al": [1.89, 2.08], "Sc": [2.03, 2.26]}, "guest_Voronoi_volume_A3": 12.6, "largest_move_of_the_host_A": 0.18, "guest_Bader_charge_e": -0.91, "segregation_energy_eV": -1.02}}, {"form": "interstitial, 1.3 Å from the plane", "such_places_per_nm2": 0.86, "r²SCAN": {"nearest_site_of_the_clean_cell_A": 1.74, "guest_to_neighbours_A": {"Al": [1.89, 2.07], "Sc": [2.03, 2.28]}, "guest_Voronoi_volume_A3": 12.6, "largest_move_of_the_host_A": 0.18, "guest_Bader_charge_e": -0.91, "segregation_energy_eV": -1.01}}, {"form": "interstitial, 0.8 Å from the plane", "such_places_per_nm2": 0.86, "r²SCAN": {"nearest_site_of_the_clean_cell_A": 1.86, "guest_to_neighbours_A": {"Sc": [1.93, 1.95], "Al": [1.94, 2.16], "N": [2.49, 2.52, 2.62]}, "guest_Voronoi_volume_A3": 11.0, "largest_move_of_the_host_A": 0.14, "guest_Bader_charge_e": -0.83, "segregation_energy_eV": -1.01}}, {"form": "interstitial, 1.3 Å from the plane", "such_places_per_nm2": 0.86, "r²SCAN": {"nearest_site_of_the_clean_cell_A": 1.73, "guest_to_neighbours_A": {"Al": [1.89, 2.06], "Sc": [2.04, 2.26]}, "guest_Voronoi_volume_A3": 12.6, "largest_move_of_the_host_A": 0.18, "guest_Bader_charge_e": -0.91, "segregation_energy_eV": -1.0}}], "lowest_form": {"segregation_energy_eV": {"r²SCAN": -1.03, "PBEsol": -0.95, "RPBE": -0.95}, "agreement": "The methods agree on the sign. In r²SCAN, PBEsol and RPBE the interface binds the guest. They span 0.08 eV, or 8% of the largest."}, "cohesion": {"method": "The cell is parted between its two materials by 13 Å of vacuum, with a dipole correction, and relaxed. The change in the work of separation is the guest's energy on the faces less that in its lowest form at the interface (Rice and Wang's measure), so a positive one strengthens it and a negative one embrittles it. This is ideal brittle parting, with no plasticity, and it matters only as far as the guest gathers there. r²SCAN relaxed 12 of the potential's forms on the faces. The two materials stay joined at the cell's second interface.", "lab_check": "This sort missed its lab check, of the sign of a guest's effect on adhesion. With the guest in the lowest form that counted on either face, r²SCAN (in some cases r²SCAN+rVV10) had the right sign in 12 of 13 cases where it lowers a measured adhesion, and in 6 of 11 where it raises one (3 of 11 before we found values on oxides' faces unsound, and stopped counting them). With the guest kept on the wire's face those were 9 of 13 and 9 of 11. Most of the measurements are loose, and a bare face can be far more reactive than a real one.", "doubts": ["Some of these results are doubtful; see the notes after them."], "with_the_guest_on_the_face_of_the_wire": {"form": "added, 0.9 Å beyond the outermost plane of the face of Al3Sc, with an atom of Al pushed out of its site", "r²SCAN": {"site_without_the_guest": {"neighbours": "5 Al at a mean 2.80 Å and 2 Sc at a mean 2.92 Å"}, "guest_to_the_pushed_atom_A": 4.43, "guest_off_that_site_A": 2.11, "guest_to_neighbours_A": {"Al": [1.68], "Sc": [2.0]}, "largest_move_of_the_host_but_for_the_pushed_atom_A": 0.31, "guest_Bader_charge_e": -0.81, "change_in_work_function_eV": 0.06, "segregation_energy_eV": -1.42}, "change_in_work_of_separation_eV_per_guest": {"r²SCAN": -0.39, "PBEsol": -0.25, "RPBE": -0.39}, "at_this_coverage": {"r²SCAN": {"J_m2": -0.05, "percent_of_the_clean_work": -1.5}}, "agreement": "The methods agree on the sign. In r²SCAN, PBEsol and RPBE it lowers the work of this parting, which isn't the easiest. They span 0.14 eV, or 36% of the largest."}, "with_the_guest_on_the_face_of_the_other_material": {"form": "added, 1.2 Å beyond the outermost plane of the face of AlN", "r²SCAN": {"guest_to_neighbours_A": {"N": [1.02]}, "largest_move_of_the_host_A": 0.21, "guest_Bader_charge_e": 0.35, "change_in_work_function_eV": -0.15, "segregation_energy_eV": -3.11}, "change_in_work_of_separation_eV_per_guest": {"r²SCAN": -2.09, "PBEsol": -2.19, "RPBE": -2.12}, "at_this_coverage": {"r²SCAN": {"J_m2": -0.29, "percent_of_the_clean_work": -8.2}}, "agreement": "The methods agree on the sign. In r²SCAN, PBEsol and RPBE it lowers the work of separation of the interface. They span 0.10 eV, or 5% of the largest."}, "notes_on_the_results": {"doubts": ["In a form that counts on the faces, the pushed Al atom lies 4.4 Å from the guest. So they're nearly two separate defects, which may gain more by parting further than was allowed.", "In r²SCAN, PBEsol and RPBE, on the faces, the cell without the guest is magnetic, and the guest can change its moments.", "The clean Al3Sc parts more easily within itself, so this isn't where the joint would break, and its own atoms may also gain by staying on the other face.", "So its faces are metastable, and the value of a guest that disturbs them is unsure by up to about 0.4 eV."]}}, "structure": {"about": "The lowest form at the interface, relaxed in r²SCAN, in Å, from the guest outwards. The interface is normal to z.", "cell": [[11.558, 0.0, 0.0], [-5.779, 10.01, 0.0], [0.436, -1.821, 26.687]], "atoms": "H 0.00 0.00 0.00; Al 1.39 1.32 -0.04; Al 0.47 -1.86 -0.03; Al -1.86 0.53 -0.04; Al 0.00 0.01 2.39; N -1.78 0.54 1.87; N 1.35 1.29 1.88; N 0.43 -1.80 1.89; Al 1.44 -0.82 -2.35; Al -0.01 1.69 -2.34; Al -1.46 -0.82 -2.35; Al -2.72 -2.27 -0.11; Al 3.33 -1.23 -0.11; Al -0.61 3.51 -0.13; Al -3.13 -0.74 2.38; Al 2.22 -2.32 2.40; Al 3.12 0.77 2.39; Al -0.89 -3.07 2.42; Al -2.22 2.33 2.39; Al 0.91 3.10 2.38; Sc -0.11 -3.32 -2.37; Sc 2.94 1.59 -2.38; N -2.65 -2.54 1.84; N 3.53 -1.02 1.84; Sc -2.84 1.77 -2.38; N -0.88 3.58 1.81; N 0.00 0.00 4.32; Al 0.00 -1.65 -4.75; Al 1.44 0.85 -4.75; Al -1.45 0.85 -4.75; Al -4.25 2.74 -0.04; Al 3.00 -3.22 -2.56; Al -4.32 -0.97 -2.57; Al 1.29 4.24 -2.56; Sc 2.64 -4.43 -0.14; Sc -5.16 -0.05 -0.15; Al 1.35 1.30 4.82; Al -1.79 0.54 4.82; Sc 2.53 4.52 -0.16; Al 0.44 -1.78 4.88; N -0.44 -4.86 1.93; N 4.44 2.06 1.91; Al 4.57 -0.90 -2.43; Al -3.09 -3.49 -2.43; N -4.00 2.83 1.91; N 2.67 -4.12 1.93; Al -1.51 4.44 -2.44; N -4.92 -0.24 1.91; N 2.24 4.39 1.91; N -3.11 -0.75 4.29; N 0.89 3.09 4.29; N -2.22 2.33 4.29; N 3.12 0.77 4.30; N 2.21 -2.30 4.33; N -0.89 -3.06 4.35; Sc 2.88 -1.60 -4.80; Sc -2.85 -1.68 -4.81; Sc -0.05 3.32 -4.80; Al 5.32 -1.56 2.35; Al -5.35 1.56 2.44; Al -2.69 -2.54 4.82; Al 3.57 -1.02 4.83; Al -0.88 3.60 4.84; Al -5.71 1.64 -2.41; Al 1.44 -4.13 -4.80; Al 2.86 3.34 -4.80; Al -4.32 0.83 -4.80; Al -1.49 -4.18 -4.78; Al 4.37 0.83 -4.78; Al -2.90 3.40 -4.77; Al -4.34 4.27 -2.41; Sc 5.78 -3.32 -0.49; Al 4.48 -4.61 2.35; Al -4.45 4.61 2.44; Al 2.68 -4.12 4.80; Al -4.90 -0.26 4.82; Al 2.22 4.39 4.82; N 5.78 -3.33 1.71; Al 4.44 2.06 4.85; Al -0.45 -4.88 4.84; Al -4.00 2.83 4.85; N 1.36 1.31 6.72; N -1.80 0.56 6.73; N 5.33 -1.55 4.26; N -5.34 1.55 4.33; N 0.45 -1.78 6.87; Sc -0.01 0.02 -7.12; Al -0.02 0.12 7.23; Al -7.08 2.33 -0.04; N -2.70 -2.55 6.72; Al 4.35 -4.11 -4.81; N -0.89 3.60 6.74; N 3.60 -1.02 6.73; Al 1.44 -2.49 -7.16; N 4.47 -4.62 4.27; Al -1.44 -2.50 -7.16; Al 2.89 0.03 -7.16; Al 5.80 -1.70 -4.81; Al -2.90 0.02 -7.16; Al 1.44 2.52 -7.16; Al -1.47 2.52 -7.16; N -4.45 4.62 4.33; Al -6.03 4.99 -0.02; Al -0.97 -3.14 7.22; Al 2.33 -2.34 7.22; Al -3.11 -0.74 7.28; Al 0.90 3.10 7.28; Al 3.13 0.76 7.29; Al -2.24 2.35 7.32; Sc -5.79 3.35 -4.76; Al 5.78 -3.33 4.84; N -4.89 -0.25 6.73; N 2.68 -4.13 6.71; N 2.22 4.38 6.73; N -0.47 -4.90 6.74; N -4.00 2.83 6.75; Al 4.32 -2.48 -7.17; Al 4.33 2.52 -7.16; Al -7.31 4.14 -2.41; Al -4.34 2.52 -7.16; Al -0.01 5.02 -7.17; Al 7.54 -3.81 2.35; Al -7.55 3.86 2.43; N 0.00 0.05 9.13; Al 1.32 -5.38 7.28; Al -5.34 1.54 7.28; Al 5.37 -1.53 7.32; Sc 5.77 0.02 -7.18; Sc -2.90 5.02 -7.18; Sc 2.89 5.02 -7.18; Al 0.45 -1.78 9.07; N 7.55 -3.82 4.27; N 5.78 -3.33 6.74; N -7.56 3.86 4.32; Al 7.17 -4.16 -4.81; Al 1.44 -0.81 -9.51; Al -1.45 -0.82 -9.52; Al -0.01 1.69 -9.51; N -0.92 -3.08 9.13; N 2.26 -2.32 9.13; N -3.08 -0.72 9.17; Al 4.45 -4.62 7.29; N 3.13 0.73 9.18; N 0.89 3.08 9.19; N -2.25 2.36 9.25; Al 1.37 1.28 9.79; Al -1.76 0.55 9.80; N -7.12 2.05 6.75; Sc 0.00 -3.33 -9.54; Sc 2.89 1.70 -9.54; Sc -2.91 1.68 -9.54; Al -2.67 -2.51 9.78; Al -0.87 3.62 9.78; Al 7.23 -2.48 -7.17; Al -5.78 5.02 -7.16; Al 3.57 -1.05 9.81; Al 2.89 -3.32 -9.54; Al -2.89 -3.32 -9.54; Al 4.33 -0.81 -9.54; Al -4.34 -0.82 -9.54; Al 1.43 4.19 -9.53; Al -1.46 4.19 -9.54; N 1.29 -5.37 9.18; N -5.34 1.55 9.17; N 5.38 -1.53 9.25; Al -4.84 -0.20 9.79; Al 2.64 -4.12 9.78; Al -0.47 -4.86 9.80; Al -4.07 2.85 9.78; Al 7.55 -3.84 7.29; N 4.44 -4.61 9.19; Al -7.58 3.83 7.31; Al -5.79 1.69 -9.53; Al -4.34 4.18 -9.53; Sc 5.77 -3.32 -9.54; Al 5.78 -3.35 9.78; Al 0.02 -1.66 -11.88; Al 1.43 0.87 -11.88; Al -1.47 0.84 -11.88; Al -7.10 2.00 9.79; Sc 2.91 -1.63 -11.88; Sc -2.89 -1.68 -11.88; Sc -0.04 3.36 -11.88; Al -1.03 0.65 12.43; N 7.56 -3.83 9.19; N -7.58 3.82 9.24; Al 1.83 0.72 12.40; Sc 0.43 -1.81 12.52; Al -7.22 4.19 -9.53; Al -1.42 -4.15 -11.92; Al 4.32 0.87 -11.92; Al -2.91 3.33 -11.92; Al 1.45 -4.15 -11.94; Al -4.34 0.84 -11.94; Al 2.87 3.36 -11.93; Al 0.42 3.19 12.33; Al -2.46 -1.86 12.40; Al 3.28 -1.77 12.43; Al -3.94 0.66 12.37; Sc -2.43 3.16 12.42; Al -0.96 -4.30 12.43; Al 1.92 -4.28 12.40; Al 4.75 0.75 12.36; Sc 3.34 3.25 12.43; Al 4.34 -4.14 -11.92; Al 5.78 -1.66 -11.92; Sc -5.78 3.35 -11.88; Al -5.29 3.19 12.36; Al 7.98 -5.62 9.78; Al 4.76 -4.29 12.33; Sc 6.16 -1.80 12.43; Al 7.21 -4.15 -11.92; Al 7.67 -4.31 12.33"}, "run_times": ["relaxations with the learned potential PET-MAD, which propose the guest's sites, 4 runs (108 to 212 atoms): 119 to 708 s each on 16 vCPUs (AMD EPYC, Intel Xeon).", "r²SCAN relaxation, 20 runs (108 to 213 atoms): 79 to 921 s each on 8 vCPUs (AMD EPYC, Intel Xeon).", "r²SCAN single point, with a search for lower electronic states, in the DFT code, 3 runs (108 to 109 atoms): 247 to 416 s each on 8 vCPUs (AMD EPYC).", "PBEsol stresses of the perfect crystal, for its lattice, in the DFT code (4 atoms): 5 s on 16 vCPUs (AMD EPYC).", "PBEsol single point, with a search for lower electronic states, in the DFT code, 2 runs (108 to 109 atoms): 119 to 137 s each on 8 vCPUs (AMD EPYC).", "RPBE stresses of the perfect crystal, for its lattice, in the DFT code (4 atoms): 5 s on 16 vCPUs (AMD EPYC).", "RPBE single point, with a search for lower electronic states, in the DFT code, 2 runs (108 to 109 atoms): 141 to 166 s each on 8 vCPUs (AMD EPYC).", "r²SCAN single point, with a search for lower electronic states, in the DFT code, 11 runs (212 to 213 atoms): 36 to 160 s each on one H100.", "PBEsol single point, with a search for lower electronic states, in the DFT code, 6 runs (212 to 213 atoms): 23 to 94 s each on one H100.", "RPBE single point, with a search for lower electronic states, in the DFT code, 6 runs (212 to 213 atoms): 24 to 97 s each on one H100.", "r²SCAN relaxation, 16 runs (212 to 213 atoms): 30 to 64 s each on one H100."]}